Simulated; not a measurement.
{"formula": "Zr2Ni", "space_group": "I4/mcm", "property": "phonon-limited electrical resistivity", "method": {"name": "Harmonic phonons and their coupling to the electrons by linear response in r²SCAN, without spin–orbit coupling, and then the Boltzmann equation, whose result our own script scales to the converged plasma energy", "program": "dft", "known_error": "In our tests it gave 0.35 to 1.6 times the measured resistivities of 37 compounds, and typically 0.85 times."}, "notes": ["The mesh of phonons stands for a supercell 16 Å wide. The electrons' smearing of 0.4 eV, with which the phonons were calculated, can hide a weak charge-density wave. For the sums over the Fermi surface, the phonons and their coupling were interpolated onto a much denser mesh.", "The resistivity that is given without an axis is the inverse of the conductivity's mean over directions, the mean free path is a mean too, and the plasma energy a root mean square.", "Spin fluctuations are left out, and if they are strong here they would add to the resistivity.", "In our tests on 20 superconductors, λ in r²SCAN was typically 1.5 times the value inferred from experiment."], "caution": "Some of these results are doubtful; see the notes after them.", "structure": {"cell": {"a": 6.473, "c": 5.246}, "sites": [["Zr", "8h", 0.1644, 0.6644, 0], ["Ni", "4a", 0, 0, 0.25]], "relaxed_in": "r²SCAN", "starting_structure": "a measured one from the Crystallography Open Database"}, "values": {"resistivity_300K_microohm_cm": 88, "resistivity_by_axis_300K_microohm_cm": {"a": 78, "c": 120}, "resistivity_rise_300K_percent_per_K": 0.35, "resistivity_77K_microohm_cm": 16, "resistivity_of_8nm_wire_along_best_of_three_axes_300K_microohm_cm": 92, "current_weighted_mean_free_path_300K_nm": 2.1, "drude_lifetime_300K_fs": 5.9, "electronic_thermal_conductivity_by_wiedemann_franz_300K_W_per_m_K": 8.3, "plasma_energy_eV": 3.1, "plasma_energy_by_axis_eV": {"a": 3.3, "c": 2.6}, "root_mean_square_fermi_speed_1e6_m_per_s": 0.25, "states_of_both_spins_at_fermi_level_per_eV_per_atom": 1.03, "electron_phonon_coupling_lambda": 0.77, "transport_electron_phonon_coupling": 0.77, "phonon_energy_below_which_half_of_the_transport_coupling_lies_meV": 14, "phonon_energy_below_which_half_of_the_resistivity_at_77K_lies_meV": 12}, "ground_state": {"method": "r²SCAN", "program": "dft", "energy_above_hull_meV_per_atom": 0, "magnetic_order": "none"}, "notes_on_the_results": {"notes": ["In μΩ cm, the resistivity is 1207 times the transport coupling, λ_tr, over the square of the plasma energy in eV, times 0.97 for how fully 300 K excites the phonons, and times 0.92 for the rest: the current favours the states that scatter least, and the bands change within kT of the Fermi level. The rise with temperature and the value at 77 K are by Ziman's formula, which at 77 K lay 10 to 80% above the full Boltzmann equation in our tests.", "The mean free path is so short that a real crystal's resistivity would begin to saturate, below the value given. The wire is a square one along a, the best of three directions at right angles, whose walls scatter every electron diffusely. Wires in other directions may differ: in our two tests on cubic metals, they gave up to 7% more in NiAl, and about twice as much in ReO₃.", "The mean free path isn't scaled to the converged plasma energy, and its convergence with the mesh for the Fermi surface wasn't checked. With an eighth of the points on the mesh for the Fermi surface, the resistivity comes out 7% lower, and changes by up to 8% along single directions, and the wire's differs by 13%. That is usually mostly the coarser mesh's own error, and no error bar. The full mesh's density of states is within 3% of the converged one. The phonons' own mesh wasn't refined. The phonons were calculated directly at none of the wavevectors that would double the primitive cell, so an instability there could be missed."]}, "run_times": {"this_property": ["r²SCAN single point, 2 runs (6 atoms): 10 s (96 k-points) and 19 s (768 k-points) on 4 vCPUs (Intel Xeon).", "r²SCAN relaxation (6 atoms, 7×7×7 k-mesh, 3 steps): 7 s on 4 vCPUs (Intel Xeon).", "r²SCAN DFPT electron–phonon coupling with its ground state, Boltzmann resistivity and Eliashberg equations (6 atoms, 6×6×6 k-mesh, 3×3×3 q-mesh, 16×16×16 fine k- and q-mesh): 35 min on 60 vCPUs (Intel Xeon).", "Together these used 35 vCPU-hours."]}}